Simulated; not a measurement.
{"formula": "Cu2CdGeSeS3", "space_group": "Cm", "property": "surface energy and band edges", "of": {"face": "(0 1 0)", "terminations": ["CdGeSeS, with CuS at 1.81 Å beneath it as cut", "CuS, with CuS at 0.31 Å beneath it as cut"]}, "method": {"name": "r²SCAN on a slab", "program": "dft"}, "notes": ["The cut breaks 2.4 Cd–S (2.56 Å), 2.4 Cu–S (2.28 Å), 2.4 Cu–Se (2.44 Å) and 2.4 Ge–S (2.26 Å) bonds per nm², for the two new faces together.", "The slab's two sides differ, so its energy and stress are their means, and any pair of numbers is in the order of the terminations.", "The slab is bare and stoichiometric. A learned potential (PET-OMat) chose its cut.", "The remaining notes are on the crystal's structure and ground state.", "r²SCAN puts Cu's and Ag's filled d levels too high, so such a compound's gap is typically 0.6 to 1.1 eV too narrow, and can close."], "caution": "Some of these results are doubtful; see the notes after them.", "values": {"mean_surface_energy_J_per_m2": null, "ionisation_energy_eV": null, "electron_affinity_eV": null}, "structure": {"cell": {"a": 7.872, "b": 7.862, "c": 6.581, "beta": 126.17}, "sites": [["Cu", "4b", 0, 0.2353, 0], ["Cd", "2a", 0.4909, 0, 0.4775], ["Ge", "2a", 0.9838, 0, 0.4829], ["Se", "2a", 0.3571, 0, 0.762], ["S", "2a", 0.8914, 0, 0.7488], ["S", "4b", 0.3561, 0.2743, 0.2184]], "relaxed_in": "r²SCAN", "starting_structure": "a calculated one from the Open Quantum Materials Database", "slab": {"atoms": 40, "thickness_A": 19.7, "surface_cell": {"a": 6.58, "b": 6.64, "gamma": 106.9}}}, "ground_state": {"method": "r²SCAN", "program": "dft", "energy_above_hull_meV_per_atom": 14, "magnetic_order": "none"}, "notes_on_the_results": {"notes": ["As cut, the slab has an electric field inside, from a polar cut or from charge that passes between its sides, and it wasn't relaxed. Another termination of this face needn't have one. Such a field tilts a slab's levels, and makes its energy depend on its thickness. So its figures are unreliable, and none is given as a value."], "on_the_method": {"known_error": "None applies, since it gives no value."}}, "run_times": {"this_property": ["The learned potential PET-OMat, first guess at the structure, which DFT may not use (8 atoms): 10 s on 4 vCPUs (Intel Xeon).", "The learned potential PET-OMat, screening and relaxations of candidate slabs, 5 runs (at most 128 atoms): from 38 s (1 face) to 5.0 min (13 faces) on 16 vCPUs, summing to 9.0 min.", "r²SCAN single point, 31 runs: from 17 s (32 atoms, 6 k-points, cell with vacuum) to 6.4 min (96 atoms, 30 k-points, cell with vacuum) on 16 vCPUs (AMD EPYC), summing to 58 min.", "r²SCAN single point, 6 runs: from 25 s (8 atoms, 252 k-points) to 41 s (24 atoms, 9 k-points, cell with vacuum) on 4 vCPUs (AMD EPYC), summing to 3.2 min.", "r²SCAN relaxation in a fixed cell, 7 runs (cell with vacuum): from 43 s (24 atoms, 16 k-points, 5 steps) to 8.0 min (80 atoms, 20 k-points, 7 steps) on 16 vCPUs (AMD EPYC), summing to 16 min.", "HSE06 single point with band energies (8 atoms, 100 k-points, bands at 2 k-points): 36 s on 16 vCPUs (AMD EPYC).", "r²SCAN single point with band energies, 2 runs (8 atoms, bands at 1 k-point): 14 s (100 k-points) and 16 s (128 k-points) on 4 vCPUs (AMD EPYC).", "r²SCAN single point with band energies, 2 runs (cell with vacuum): 89 s (40 atoms, 25 k-points, bands at 20 k-points) and 2.2 min (48 atoms, 18 k-points, bands at 22 k-points) on 16 vCPUs (AMD EPYC).", "HSE06 single point, 3 runs (cell with vacuum): from 7.1 min (24 atoms, 9 k-points) to 94 min (48 atoms, 6 k-points) on 16 vCPUs (AMD EPYC), summing to 1.9 h.", "Together these used 54 vCPU-hours.", "These runs were for 9 cuts of its faces together."]}}